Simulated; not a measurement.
{"material": "amorphous Hf₅₀Sc₅₀ oxide", "nominal_atomic_percent": {"Hf": 18.18, "O": 63.64, "Sc": 18.18}, "how_its_cells_were_made": "The learned potential PET-MAD-S 1.6 cooled 6 melts of about 99 atoms (starting temperature 3900 to 4400 K) at 86 to 97 K/ps, with its pressure corrected to DFT's, to 45% of their starting temperature, and then to 300 K in a few ps. VASP, in r²SCAN+rVV10 without spin, then relaxed each glass's atoms and volume at 0 K. Springs kept the hot anions from pairing. So fast a quench leaves more disorder than a real glass has, and the composition may really crystallise or unmix.", "cell": "Number 5 of 6. One cell's values scatter about the glass's.", "atoms_in_the_cell": {"Hf": 18, "O": 63, "Sc": 18}, "structure": {"method": "A learned potential's quench, last relaxed in r²SCAN+rVV10 by our DFT code.", "cubic_cell_side_angstrom": 10.736, "positions_angstrom": {"Hf": [[7.06, 6.15, 1.2], [2.19, 9.2, 8.11], [7.19, 1.78, 4.35], [8.13, 7.55, 6.89], [3.94, 4.26, 0.83], [4.81, 4.31, 3.87], [3.28, 9.72, 5.16], [5.96, 9.95, 8.18], [4.56, 0.78, 2.68], [1.17, 1.52, 5.34], [1.98, 7.07, 10.5], [4.62, 6.88, 5.99], [10.16, 6.87, 1.93], [9.04, 10.68, 7.01], [6.92, 9.34, 0.95], [4.22, 1.84, 6.46], [6.59, 2.04, 9.72], [8.67, 3.45, 1.95]], "O": [[8.43, 1.55, 2.7], [0.1, 2.23, 9.66], [8.55, 10.04, 0.04], [5.53, 2.53, 3.22], [8.07, 2.15, 0.29], [3.67, 6.17, 4.19], [4.97, 8.45, 4.71], [3.37, 8.27, 9.43], [1.85, 8.57, 4.32], [1.71, 10.42, 6.5], [1.02, 3.06, 4.1], [10.54, 3.22, 1.48], [1.6, 5.39, 6.3], [7.11, 3.54, 8.62], [3.55, 9.77, 3.03], [5.84, 7.8, 7.42], [0.41, 6.18, 3.61], [0.6, 5.79, 0.69], [5.11, 0.66, 9.31], [8.34, 4.7, 0.4], [3.12, 8.13, 6.63], [7.53, 0.61, 8.38], [7.55, 5.56, 7.09], [8.98, 7.21, 8.69], [7.63, 7.45, 4.89], [0.09, 0.35, 1.44], [2.32, 0.19, 9.21], [8.45, 0.29, 4.97], [9.8, 8.9, 6.4], [0.83, 7.89, 8.79], [8.56, 5.69, 2.69], [4.46, 10.54, 6.85], [9.73, 6.35, 6.01], [4.45, 3.02, 8.05], [8.02, 3.62, 4.05], [6.48, 6.01, 10.04], [10.32, 1.45, 6.59], [10.3, 8.62, 3.09], [7.75, 9.54, 2.79], [10.06, 4.68, 8.74], [5.1, 2.78, 0.18], [2.15, 2.35, 7.05], [5.78, 0.24, 4.26], [10.22, 10.43, 8.76], [3.2, 1.07, 4.75], [6.15, 2.43, 6.03], [5.85, 7.76, 1.76], [8.51, 7.57, 0.79], [0.41, 8.35, 0.62], [5.97, 5.34, 5.18], [5.58, 5.02, 2.06], [3.77, 6.0, 10.7], [5.68, 0.13, 1.24], [6.15, 8.81, 9.81], [2.91, 1.21, 1.54], [7.35, 9.51, 6.69], [3.75, 3.73, 5.51], [2.58, 7.8, 1.62], [3.09, 4.09, 2.65], [4.46, 5.64, 7.62], [0.71, 0.39, 3.76], [2.49, 3.26, 10.55], [1.77, 5.41, 9.01]], "Sc": [[8.15, 5.49, 4.83], [1.82, 4.94, 4.32], [6.92, 9.32, 4.57], [0.87, 1.22, 8.25], [9.66, 0.96, 10.64], [0.09, 7.82, 4.89], [1.45, 9.39, 2.35], [1.16, 1.96, 2.28], [4.12, 7.73, 2.82], [0.56, 4.09, 10.26], [9.75, 8.63, 9.93], [5.03, 7.06, 9.25], [5.98, 4.22, 7.11], [8.18, 5.19, 9.11], [2.83, 4.36, 7.58], [9.45, 10.6, 3.06], [3.5, 1.45, 10.3], [0.22, 6.08, 7.73]]}}, "density": {"method": "The volume that VASP's r²SCAN+rVV10 gave after the learned potential's quench.", "known_error": "It was 4% from the measured density (root mean square) in 45 oxide glasses and dense films.", "g_per_cm3": 6.75}, "thermal_conductivity": {"method": "Calculated by the harmonic theory of Allen and Feldman, in r²SCAN+rVV10 without spin, by our plane-wave PAW DFT code. That relaxed the cell's atoms again at its volume, to 0.003 eV/Å, and found its force constants by perturbation theory, at 500 eV and Γ. They were interpolated to 4×4×4 wavevectors, with the long-ranged forces of the Born charges. A mode's diffusivity sums its couplings to the others by the heat flux, and we gave that sum's delta function a Gaussian's standard deviation of 1.2 meV, which is four spacings of the lower half of the modes. The modes have Bose–Einstein statistics, and the structure is frozen at every temperature. Anharmonicity, the long free paths of sound waves, any electrons' heat and a film's interfaces are left out.", "known_error": "It usually reads low, and it failed its check on films. For about 55 bulk oxide glasses at room temperature, it gave a median 0.8 of the measured value, and 0.65 to 1.1 for eight in ten. About a quarter of those were measured as diffusivities, which we multiplied by our own heat capacities. For 19 oxide and nitride films the median was 0.8 too, but that range was 0.5 to 1.6, and it predicted the changes between one laboratory's films no better than assuming none. In–Zn and In–Ga–Zn oxides read 0.45 to 0.75, and no oxide of Hf or Zr could be checked. Other temperatures are nearly unchecked, and the cold values can be much lower still, as Si₃N₄'s was at 100 K.", "at_300_k_w_per_m_k": 0.91, "along_x_y_and_z_at_300_k_w_per_m_k": [0.885, 0.958, 0.886], "by_temperature_w_per_m_k": {"100 K": 0.424, "150 K": 0.609, "200 K": 0.745, "250 K": 0.842, "300 K": 0.91, "400 K": 0.994, "500 K": 1.04, "600 K": 1.07}}, "dielectric_response": {"method": "Perturbation theory in r²SCAN+rVV10 by our DFT code, on a shifted 2×2×2 mesh, with the ions' part from the harmonic modes at Γ. One soft mode can dominate that part in a cell.", "known_error": "These weren't themselves checked against measurements. In 356 oxide cells both constants were a median 2% above those of a method in VASP, whose static constant erred by about 25% against measured oxides. That one was 1.6 to 1.8 times too high for five of nine films with much La or Zr, and only 0.4 to 0.6 of the four highest measured constants, those of Nb₂O₅, SrTa₂O₆, LaLuO₃ and a bismuth borate.", "electronic_dielectric_constant": 4.27, "static_dielectric_constant": 19.2, "mean_born_charges_e": {"Hf": 4.92, "O": -2.5, "Sc": 3.82}}, "run_times": ["r²SCAN+rVV10 relaxation, perturbation theory with a field and Allen–Feldman sums in our DFT code (99 atoms): 676 s on 16 vCPUs (AMD EPYC)."]}